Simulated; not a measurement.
{"formula": "EuMgPd", "space_group": "Pnma", "property": "magnetic ground state among collinear orders", "method": {"name": "r²SCAN", "program": "dft", "known_error": "On compounds whose moments are Eu's in our tests, it told rightly whether a magnet has a net moment or is an antiferromagnet in 40 of 65, gave a net moment to 25 of the 51 antiferromagnets, and gave moments to all 6 that have no magnetic order. Its competing phases and elements may have used one too. Put on one zero, their energies agreed within 0.13 meV per atom in nine of ten, but about one magnetic run in fifty ended in another state."}, "notes": ["The moments are spins alone, and a site's is that within a sphere whose radius is about 0.4 of its atom's shortest bond.", "The polarisation is averaged over about 0.1 eV.", "Eu's filled 4f levels lie too high, and can add states of one spin at the Fermi level, so the polarisation may be far too large.", "r²SCAN puts Eu's filled 4f levels too high, which narrows the gap of a compound of divalent Eu or closes it, and its volume can be 5% too small.", "r²SCAN can choose the wrong magnetic order in a metal."], "caution": "Some of these results are doubtful; see the notes after them.", "structure": {"cell": {"a": 7.458, "b": 4.361, "c": 8.638}, "sites": [["Eu", "4c", 0.0336, 0.25, 0.1764], ["Mg", "4c", 0.1352, 0.25, 0.5597], ["Pd", "4c", 0.2703, 0.25, 0.8756]], "relaxed_in": "r²SCAN", "starting_structure": "a measured one from the Crystallography Open Database"}, "values": {"magnetic_order": "ferromagnetic", "kind_of_order_is_decided_in_this_method": false, "net_moment_μB_per_formula_unit": 7.12, "magnetisation_T": 1.18, "site_moments_μB": {"Eu": 6.82, "Pd": -0.04}, "spin_polarisation_at_fermi_level_percent": 42, "list_of_orders": [{"order": "parallel spins", "energy_meV_per_magnetic_atom": 0}, {"order": "spins opposed in none of the Eu–Eu pairs at 3.78 Å and half at 3.94 Å", "energy_meV_per_magnetic_atom": 0.3}, {"order": "spins opposed in half of the Eu–Eu pairs at 3.78 Å and all at 3.94 Å", "energy_meV_per_magnetic_atom": 4.0}, {"order": "spins opposed in none of the Eu–Eu pairs at 3.78 Å and all at 3.94 Å", "energy_meV_per_magnetic_atom": 6.1}, {"order": "spins opposed in all of the Eu–Eu pairs at 3.78 Å and half at 3.94 Å", "energy_meV_per_magnetic_atom": 10.1}]}, "ground_state": {"method": "r²SCAN", "program": "dft", "energy_above_hull_meV_per_atom": 0}, "notes_on_the_results": {"notes": ["By their coarse meshes of k-points, the list's energies can be several meV off.", "Learned potentials relaxed some other structures of this formula and put them higher, and DFT didn't calculate them, so one may still be lower.", "The magnetic order is undecided, since the lowest states are too close to rank with confidence. One of them has opposed spins and no net moment, and the values are for another.", "This is the lowest state found from 12 collinear starts. The list's distances and energies, per Eu, are from rougher runs with fewer k-points, on the structure relaxed from parallel spins. With the full k-points, and relaxed only where that promised a gain, the best other state lies 2.1 meV per Eu higher. The list leaves out further states, from +7.2 up."]}}